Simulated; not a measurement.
{"film": "amorphous In–Ga–Zn oxide (In:Ga:Zn = 1:3:2)", "defect": "an oxygen vacancy", "method": "Plane-wave PAW DFT in VASP 6.6.1, with the potentials In_d, Ga_d_GW, Zn, O and H, at 450 eV, in a periodic amorphous cell of about 72 metal atoms, made self-consistent at the one k-point (¼, ¼, ¼). Each run begins with a rough one in PBEsol, which in a charged cell gives a BRMIX warning, as it starts from neutral atoms. Every run is a single point at a structure that r²SCAN relaxed in our DFT code, in a cell that a learned potential had quenched. A defect's structure is a minimum from a search about one site. It needn't be the lowest there, nor its charge the stable one. The cell has one defect for about 100 O, and a uniform background cancels any charge. Its O are matched to the perfect film's by the least movement, which also names any vacant site, and a distance from the defect is from the nearest of that site and its H. r²SCAN and LAK are meta-GGAs, and HSE06 is a screened hybrid. A quadrupole coupling, as NMR sees it, is C_Q = eQV_zz/h, where V_zz is the largest principal value in size of the electric field gradient at the nucleus, with the atoms at rest and no spin. η is that tensor's asymmetry, from 0 to 1, and near 1 the sign of C_Q means little. Q is 2.85783 for ²H, −25.58 for ¹⁷O, 772 for ¹¹⁵In, 107 for ⁷¹Ga and 122 for ⁶⁷Zn, in mb (Pyykkö, Mol. Phys. 116, 1328, 2018), the last good to 8%. The cores are frozen, so their polarisation is left out. The atoms described are any H, any hydroxyl's O, the nearest metal to any H on metal and, where electrons are trapped, the nearby metal or pair of metals whose spheres gain most s electrons in r²SCAN. Beside an H, those must also match the metals that hold the electrons in our DFT code. If that leaves no O or no metal, the most changed one is added, which is that within 4 Å whose 1s level the defect moves most, up or down. In, Ga and Zn count as bonded to O within 2.65, 2.35 and 2.5 Å, and to H within 2.45, 2.2 and 2.25, and H to O within 1.3.", "film's_making": "The film is modelled by 8 cubic, periodic and stoichiometric cells of 168 atoms, with no surface and no hydrogen of their own. A learned potential cooled each from a melt, at 10 K/ps from 1,900 to 700 K, at no pressure. r²SCAN relaxed the cells to zero pressure, though a cube keeps a shear stress of about 1 GPa, and aged them: it put a vacancy (neutral, and +2) or a proton at each O, or a hydride beside each metal atom, relaxed, undid that and relaxed again, and kept any form that was over 0.04 eV lower with no O–O or metal–metal bond. A wider search can still find lower ones. A sputtered or ALD film isn't made so, and its structure may differ.", "known_errors": "Against PySCF's r²SCAN with all electrons in 11 small molecules, the gradients at In, Ga and Zn were on average 10 to 12% too small with the usual potentials, and 2 to 4% with semicore ones, which free the next s and p shells. With either they were about 4% too small at O, and 3% too large at H. In four cells of amorphous InGaZnO₄, semicore potentials raised In's by 10%, Ga's by 9% and Zn's by 4%. No value here is corrected for that. In five defects' cells with the usual potentials, a cutoff of 600 eV or four k-points moved an element's in r²SCAN by under 1% on average. No larger cell was tried, and no second code has repeated a film.", "lab_check": "Against seven measured couplings of Zn, Ga and O in crystalline oxides and hydroxides, r²SCAN's median miss was 20%, which misses our bar of 15%, LAK's 20% and HSE06's 18%. r²SCAN's were 20 to 26% too small at three Ga, 43% at the one Zn, and up to 17% too large at three O. With semicore potentials, which we tried afterwards, its median miss was 18%. We found none at In or H, or in a film.", "series": "Quadrupole couplings: oxygen vacancies in amorphous In–Ga–Zn oxide (In:Ga:Zn = 1:3:2)", "cell": {"name": "cell 8, site 108", "atoms_with_no_defect": "In12 Ga36 Zn24 O96", "side_Å": 12.84, "film's_density_g/cm³": 5.48}, "charge": "0", "metals_about_the_vacant_site_in_the_perfect_film": "GaZn3", "atoms_within_4_Å_of_the_defect_or_described_below,_by_their_numbers_in_this_cell,_xyz_in_Å": "the vacant site: 0.00 0.00 0.00; Zn 60: -0.95 0.18 -0.63; Ga 28: 0.79 0.40 1.06; O 121: 0.85 -1.41 1.80; O 155: 2.29 -1.53 -0.40; O 99: -0.49 0.86 -2.63; O 160: -1.93 -1.31 -1.60; O 131: 2.54 1.33 0.55; O 149: -2.25 1.83 -0.54; Zn 71: -0.53 2.60 -1.33; O 104: 0.61 1.21 2.70; Zn 59: -0.44 -2.48 -1.92; Ga 34: 1.38 -2.84 0.63; O 151: -2.06 -1.00 2.69; Ga 19: -0.40 -1.76 3.08; O 117: 0.45 3.57 -0.05; O 72: -0.04 -3.59 -0.34; Ga 17: 2.21 3.06 -0.14; Zn 61: 3.54 0.75 -1.16; O 154: 1.06 -2.03 -3.04", "about_this_form": ["The film doesn't go back once this defect is undone, so its changes include a lasting rearrangement."], "nuclei": [{"nucleus": "¹⁷O of atom 151", "is": "the most changed O within 4 Å", "neighbours_(and_how_many_O_each_metal_has)": "Ga at 1.85 Å (4 O), Ga at 1.88 Å (4 O), Zn at 1.96 Å (4 O)", "from_the_defect_Å": 3.54, "in_the_perfect_film": "Ga at 1.92 Å (4 O), Ga at 2.02 Å (4 O), Zn at 2.04 Å (4 O), Zn at 2.14 Å (4 O)", "moved_from_there_Å": 0.36, "in_the_perfect_film_in_r²SCAN": {"C_Q_MHz": 2.49, "η": 0.57}, "C_Q_MHz": {"r²SCAN": 4.95, "LAK": 4.62, "HSE06": 5.1}, "η": {"r²SCAN": 0.21, "LAK": 0.2, "HSE06": 0.24}}, {"nucleus": "⁶⁷Zn of atom 60", "is": "a metal with a share of the trapped electrons", "neighbours": "O at 2.03, 2.10 and 2.16 Å; nearest metal Ga at 2.45 Å", "from_the_defect_Å": 1.16, "in_the_perfect_film": "O at 1.99, 2.00, 2.04 and 2.14 Å; nearest metal Zn at 2.76 Å", "moved_from_there_Å": 1.52, "s_electrons_gained_in_r²SCAN": 0.14, "in_the_perfect_film_in_r²SCAN": {"C_Q_MHz": 14.5, "η": 0.72}, "C_Q_MHz": {"r²SCAN": -23.4, "LAK": -24.2, "HSE06": -25.0}, "η": {"r²SCAN": 0.65, "LAK": 0.65, "HSE06": 0.62}}, {"nucleus": "⁷¹Ga of atom 28", "is": "a metal with a share of the trapped electrons", "neighbours": "O at 1.84, 1.95 and 2.05 Å; nearest metal Zn at 2.45 Å", "from_the_defect_Å": 1.38, "in_the_perfect_film": "O at 1.89, 1.91, 1.94, 1.96 and 2.08 Å; nearest metal Ga at 2.79 Å", "moved_from_there_Å": 0.84, "s_electrons_gained_in_r²SCAN": 0.14, "in_the_perfect_film_in_r²SCAN": {"C_Q_MHz": 11.0, "η": 0.88}, "C_Q_MHz": {"r²SCAN": -30.0, "LAK": -31.0, "HSE06": -31.6}, "η": {"r²SCAN": 0.46, "LAK": 0.44, "HSE06": 0.44}}], "other_atoms_within_4_Å": {"columns": "the atom (and its neighbours), its distance from the defect in Å, C_Q in MHz in the perfect film in r²SCAN, the same here in r²SCAN, LAK and HSE06, and η here in r²SCAN", "rows": ["O 121 (Ga3) 2.44 -3.53 4.65 4.29 4.90 0.58", "O 155 (InGaZn, was InGa2Zn) 2.78 2.29 2.36 2.23 2.44 0.73", "O 99 (InZn4, was InZn3) 2.82 -2.66 2.56 2.47 2.64 0.44", "O 160 (GaZn3) 2.83 3.67 -2.53 -2.37 -2.68 0.58", "O 131 (Ga3Zn) 2.92 2.85 2.83 2.70 2.87 0.43", "O 149 (GaZn3) 2.96 -2.87 2.57 2.36 2.71 0.29", "Zn 71 (4 O) 2.96 -18.1 37.8 38.4 38.1 0.16", "O 104 (Ga2Zn) 3.02 3.57 4.08 3.82 4.23 0.65", "Zn 59 (4 O) 3.17 -16.6 22.8 23.3 23.1 0.49", "Ga 34 (5 O) 3.22 6.5 -15.9 -16.1 -16.5 0.61", "Ga 19 (4 O) 3.57 -22.3 23.2 23.2 24.1 0.69", "O 117 (Ga2Zn) 3.59 5.98 5.23 4.86 5.45 0.62", "O 72 (Ga2Zn) 3.60 -4.24 -4.12 -3.93 -4.28 0.78", "Ga 17 (4 O) 3.77 -17.7 -17.3 -17.2 -17.9 0.26", "Zn 61 (4 O, was 5 O) 3.80 28.1 28.5 29.2 28.8 0.42", "O 154 (InGaZn2) 3.81 2.61 -1.82 -1.82 -1.85 0.66"]}, "run_times": ["r²SCAN ground state, with core levels and field gradients, in VASP, 2 runs (167 to 168 atoms): 541 to 898 s each on 16 vCPUs (Intel Xeon).", "LAK ground state, with core levels and field gradients, in VASP (167 atoms): 667 s on 16 vCPUs (Intel Xeon).", "HSE06 ground state, with core levels and field gradients, in VASP (167 atoms): 3,169 s on 16 vCPUs (AMD EPYC)."]}